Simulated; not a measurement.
{"film": "amorphous Nb₂O₅", "guest": "Ru", "charge": "0", "method": "Plane-wave PAW DFT in our DFT code, at Γ, in fixed periodic cells with one added atom of the guest. Many starts were proposed by a learned potential, and r²SCAN found every structure here, with a cutoff of 330 eV, coarse grids and a held total spin. Energies are single points at those structures, with a free spin and the program's search for lower electronic states, in r²SCAN, r²SCAN+rVV10 and PBEsol at 570 eV, and in HSE06 and DD-PBE0 at 510 eV. (The cutoffs are smooth, and the program's warnings quote their upper ends, 10% higher.) Another method may prefer another site, spin or path than r²SCAN's. DD-PBE0 is PBE0 with 1/ε∞ of exact exchange, here 0.21. A full shell with a wide gap was tested for a magnetic state only in r²SCAN. There is no spin–orbit coupling, and no thermal or zero-point term. A cell's highest filled and lowest empty Kohn–Sham levels are given where they lie at the guest, shifted for its images, which can put them outside the gap.", "cells": "The film is modelled by 6 periodic cells, with no surface, which were chosen from 8 for a low energy and a wide gap. First the learned potential PET-MAD-S 1.6 quenched them from the melt at a median rate of about 60 K/ps, with springs to keep hot anions from pairing. r²SCAN, in an earlier build of our DFT code, then aged each by keeping whichever of over 100 local disturbances lowered it, and r²SCAN+rVV10 relaxed it to zero stress. This record uses 2 of them.", "check_against_measurements": "This film and charge haven't been checked. In the method's main check, which it missed, singly charged ions' barriers in SiO₂ and As₂Se₃ were about a quarter too low. Six looser comparisons were from 56% too low to 31% too high, and four disputed or doubtful measurements were missed by factors of 2 to 9.", "known_errors": "Cells' barriers scatter by a median 21% of their mean. A missed chain leaves a barrier too high, and a missed site too low. Searched twice as hard from another seed, 11 barriers under 2.8 eV moved by a mean of 7% (37% at worst). Higher ones are usually too high: 11 moved by a mean of 12% (39% at worst), mostly downwards. The RPA, at r²SCAN's structures, differed from 113 full shells' barriers by a mean of 4%, and VASP's r²SCAN from 14 barriers by 1%. In cells four times as large, 9 barriers at charge +1 moved by a mean of 1.4%, and 3 other saddles weren't found again. Real films have rarer and deeper traps, and other defects, than a few small cells do.", "film_alone": {"atoms_in_a_cell": {"Nb": 30, "O": 75}, "density_g_per_cm3": 4.68, "r²SCAN_permittivity_at_Γ_as_a_median_of_three_cells": {"static": 28.26, "optical": 4.8}, "gap_at_Γ_eV": {"r²SCAN": 3.12, "r²SCAN+rVV10": 3.12, "PBEsol": 2.72, "HSE06": 4.12, "DD-PBE0": 4.53}}, "definitions": "A cell's barrier is the highest top on the lowest chain of hops found that takes the guest from its lowest site to a site at least 10 Å away, and counts from the lowest site. The search, in r²SCAN, pulled the guest from the low sites in many directions, ran elastic bands between some of them, converged the saddles that mattered, and relaxed to both sides of each. The other methods were run only at the first site and r²SCAN's one or two highest tops, so they can miss their own highest. It's that atom's own barrier, with no field and no other defect. The charge is the whole cell's, and the barrier has no correction for its images. The film's strain energy is that of its atoms as they stand, with the guest taken away, over the untouched film. Its lasting change compares the last site with the first, each emptied and relaxed. Two of the film's atoms count as bonded up to 0.33 Å over their covalent radii's sum, unless both are Si, Ge, B or P and they share two or more N, O or C neighbours. A bond is listed as broken or made only if their distance also changes by over 0.5 Å, and a metal's contacts with metals, Si or Ge aren't listed.", "this_charge's_mean_energy_over_the_stablest_at_mid-gap_eV": {"HSE06": 3.12}, "mean_barrier_eV": {"r²SCAN+rVV10": 2.28, "PBEsol": 2.36}, "methods_spread_percent_of_r²SCAN's": 4, "methods_agree_on_the_cells'_order": true, "rates": {"about": "log₁₀ of the rate a second of such a move, from each method's mean barrier, with an assumed prefactor of 10¹³ a second, no field, and the film and the charge unchanged. An error of 0.2 eV is 1.5 powers of ten at 400 °C.", "100 °C": {"r²SCAN": -17.7, "r²SCAN+rVV10": -17.8, "PBEsol": -18.9, "HSE06": -17.7, "DD-PBE0": -17.7, "r²SCAN's_slowest_and_fastest_cells": [-25.1, -10.2]}, "400 °C": {"r²SCAN": -4.0, "r²SCAN+rVV10": -4.1, "PBEsol": -4.7, "HSE06": -4.0, "DD-PBE0": -4.0, "r²SCAN's_slowest_and_fastest_cells": [-8.1, 0.1]}}, "by_cell": {"cell 1": {"search": "221 pulls and 10 bands met 123 sites and 24 converged saddles, in 6,959 force calls, of which the last 3,845 gained little or nothing.", "barrier_eV": {"r²SCAN": 1.72, "r²SCAN+rVV10": 1.7, "PBEsol": 2.08, "HSE06": 1.89, "DD-PBE0": 1.84}, "r²SCAN": {"lowest_site": {"film's_bonds_changed": {"broken": {"Nb–O": 1}}, "neighbours_Å": "O 2.00, O 2.03, O 2.03, O 2.04, O 2.40, Nb 2.49, Nb 2.54", "guest's_Bader_charge_e": 0.74, "cell's_moment_μB": 0, "highest_filled_level": {"over_the_film's_valence_edge_eV": 1.65, "share_on_the_guest": 0.56}, "film's_strain_energy_eV": 2.59, "atoms_within_3.6_Å_of_the_guest_xyz": "O -1.69 1.00 -0.39; O 1.50 -1.23 0.61; O -0.88 -1.76 -0.51; O 0.44 1.87 0.69; O 0.97 0.91 -2.00; Nb -0.28 -1.96 1.51; Nb 1.93 0.78 1.46; Nb 2.33 -0.52 -1.22; Nb -1.30 2.80 0.32; O -1.62 -1.16 2.41; O 3.15 0.72 0.01; O 1.40 -1.74 -2.48; O 1.26 0.34 3.20; O -1.60 1.42 2.74; O -3.38 -0.91 -0.63; Nb -0.19 1.70 -3.12"}, "highest_top": {"distance_from_the_lowest_site_Å": 6.7, "film's_bonds_changed_since_then": {"made": {"Nb–O": 2}}, "neighbours_Å": "O 1.99, O 2.06, O 2.07, Nb 2.46, O 2.50", "guest's_Bader_charge_e": 0.64, "cell's_moment_μB": 0.0, "guest's_Hirshfeld_moment_μB": 0.02, "highest_filled_level": {"over_the_film's_valence_edge_eV": 1.82, "share_on_the_guest": 0.61}, "film's_strain_energy_eV": 2.12, "atoms_within_3.6_Å_of_the_guest_xyz": "O -0.75 0.46 1.79; O 1.65 0.41 -1.17; O -1.93 -0.72 -0.22; Nb -1.05 -1.45 1.69; O 0.07 -2.48 0.36; Nb -1.01 2.22 0.84; O 2.42 -0.82 0.97; Nb 1.89 2.43 -0.63; O -1.84 2.41 -0.90; O 0.39 3.34 -0.07; Nb 3.09 -1.10 -0.78; O -2.92 1.43 1.11; O 0.63 2.55 2.29; O 0.28 -1.86 2.95"}, "hops": [{"top_eV": 1.72, "neighbours_at_the_top_Å": "O 1.97, O 2.05, O 2.07, O 2.16, O 2.50, Nb 2.70", "next_site_eV": 0.59, "neighbours_there_Å": "O 2.00, O 2.04, O 2.10, O 2.13, Nb 2.59, O 2.61", "guest_moves_Å": 1.4, "film's_largest_move_Å": 0.5}, {"top_eV": 1.71, "neighbours_at_the_top_Å": "O 1.97, O 2.06, O 2.11, O 2.12, O 2.46, Nb 2.50", "next_site_eV": 0.23, "neighbours_there_Å": "O 2.02, O 2.05, O 2.06, O 2.10, O 2.30, Nb 2.55", "guest_moves_Å": 3.8, "film's_largest_move_Å": 0.5, "lesser_sites_passed": 3}, {"top_eV": 1.64, "neighbours_at_the_top_Å": "O 2.00, O 2.04, O 2.15, O 2.23, O 2.26, Nb 2.48, O 2.59", "next_site_eV": 0.84, "neighbours_there_Å": "O 1.99, O 2.04, O 2.05, O 2.08, Nb 2.50", "guest_moves_Å": 1.0, "film's_largest_move_Å": 0.5}, {"top_eV": 1.72, "neighbours_at_the_top_Å": "O 1.99, O 2.06, O 2.07, Nb 2.46, O 2.50", "next_site_eV": 0.97, "neighbours_there_Å": "O 2.04, O 2.08, O 2.17, O 2.26, Nb 2.54", "guest_moves_Å": 2.8, "film's_largest_move_Å": 0.8, "lesser_sites_passed": 4}, {"top_eV": 1.56, "neighbours_at_the_top_Å": "O 1.97, O 2.06, O 2.11, O 2.23, Nb 2.43, O 2.53", "next_site_eV": 0.93, "neighbours_there_Å": "O 2.00, O 2.03, O 2.03, O 2.14, Nb 2.48", "guest_moves_Å": 1.6, "film's_largest_move_Å": 0.7}, {"top_eV": 1.68, "neighbours_at_the_top_Å": "O 1.96, O 2.13, O 2.17, O 2.45, O 2.48", "next_site_eV": 1.01, "neighbours_there_Å": "O 2.04, O 2.09, O 2.09, O 2.15", "guest_moves_Å": 1.3, "film's_largest_move_Å": 1.4, "lesser_sites_passed": 1}], "film's_bonds_changed_at_the_end": {"broken": {"Nb–O": 1}, "made": {"Nb–O": 2}}, "lasting_change_in_the_film_eV": 0.12}}, "cell 2": {"search": "11 paths that a learned potential proposed, 254 pulls and 21 bands met 241 sites and 46 converged saddles, in 14,270 force calls, of which the last 5,613 gained little or nothing.", "barrier_eV": {"r²SCAN+rVV10": 2.87, "PBEsol": 2.63, "HSE06": 2.66, "DD-PBE0": 2.69}, "r²SCAN": {"lowest_site": {"film's_bonds_changed": {"broken": {"Nb–O": 1}, "made": {"Nb–O": 1}}, "neighbours_Å": "O 2.04, O 2.08, O 2.10, O 2.14, Nb 2.33", "guest's_Bader_charge_e": 0.69, "cell's_moment_μB": 0, "highest_filled_level": {"over_the_film's_valence_edge_eV": 1.83, "share_on_the_guest": 0.68}, "film's_strain_energy_eV": 3.24, "atoms_within_3.6_Å_of_the_guest_xyz": "O 0.71 0.67 -1.79; O -0.11 -0.85 1.90; O 0.67 -1.87 -0.71; O 0.28 2.07 0.47; Nb -2.28 -0.33 0.38; Nb -0.14 -2.91 0.59; O 2.57 -0.89 1.44; O -1.87 -2.30 1.06; Nb 0.62 2.61 -1.71; O -2.97 1.51 0.58; O 1.27 1.25 2.90; Nb 1.59 -0.53 3.00; O -3.17 -0.98 -1.18; O -2.55 -0.20 2.48"}, "highest_top": {"distance_from_the_lowest_site_Å": 5.7, "film's_bonds_changed_since_then": {"broken": {"Nb–O": 4}, "made": {"Nb–O": 4}}, "neighbours_Å": "O 1.99, O 2.03, Nb 2.21, O 2.24, O 2.30, O 2.40", "guest's_Bader_charge_e": 0.8, "cell's_moment_μB": 0, "highest_filled_level": {"over_the_film's_valence_edge_eV": 1.89, "share_on_the_guest": 0.51}, "film's_strain_energy_eV": 4.66, "atoms_within_3.6_Å_of_the_guest_xyz": "O -0.63 -0.62 1.78; O -1.94 -0.49 -0.35; Nb -0.33 2.15 0.39; O 1.21 1.22 -1.44; O -0.25 -1.11 -2.00; O 1.09 -2.14 0.06; O -1.24 2.21 -1.47; Nb -1.86 0.14 -2.25; Nb 0.34 -2.43 1.68; O -2.14 1.52 1.57; O 2.34 0.98 1.73; Nb -2.57 -0.91 1.57; Nb 1.38 -1.95 -2.25; O 0.17 2.31 2.42; O 1.41 3.13 0.42"}, "hops": [{"top_eV": 2.08, "neighbours_at_the_top_Å": "O 2.05, O 2.11, Nb 2.25, O 2.30, O 2.41, O 2.49", "next_site_eV": 0.12, "neighbours_there_Å": "O 1.99, O 2.00, O 2.10, O 2.12, Nb 2.43", "guest_moves_Å": 4.2, "film's_largest_move_Å": 0.7, "lesser_sites_passed": 2}, {"neighbours_at_the_top_Å": "O 1.99, O 2.03, Nb 2.21, O 2.24, O 2.30, O 2.40", "next_site_eV": 1.19, "neighbours_there_Å": "O 1.97, O 2.01, O 2.06, O 2.06, Nb 2.33, Nb 2.54", "guest_moves_Å": 2.6, "film's_largest_move_Å": 1.0, "lesser_sites_passed": 2}, {"top_eV": 2.6, "neighbours_at_the_top_Å": "O 2.01, O 2.02, O 2.02, O 2.07, O 2.46, Nb 2.52, Nb 2.56", "next_site_eV": 1.38, "neighbours_there_Å": "O 1.99, O 2.01, O 2.07, O 2.07, O 2.10, Nb 2.60", "guest_moves_Å": 1.6, "film's_largest_move_Å": 1.5, "lesser_sites_passed": 2}, {"top_eV": 2.39, "top_is": "the highest point of a pull or a band, as no saddle converged", "neighbours_at_the_top_Å": "O 1.92, O 2.01, O 2.26, O 2.38, Nb 2.54, Nb 2.55, O 2.61, O 2.62, Nb 2.69", "next_site_eV": 1.12, "neighbours_there_Å": "O 2.05, O 2.06, O 2.08, O 2.09, Nb 2.55, Nb 2.66, Nb 2.78", "guest_moves_Å": 1.1, "film's_largest_move_Å": 0.9, "lesser_sites_passed": 1}, {"top_eV": 2.3, "neighbours_at_the_top_Å": "O 2.04, O 2.07, O 2.12, O 2.16, O 2.45", "next_site_eV": 1.24, "neighbours_there_Å": "O 1.97, O 2.06, O 2.07, O 2.13, Nb 2.59", "guest_moves_Å": 1.5, "film's_largest_move_Å": 0.9, "lesser_sites_passed": 1}, {"top_eV": 2.36, "neighbours_at_the_top_Å": "O 1.98, O 2.04, O 2.16, O 2.20, Nb 2.54", "next_site_eV": 2.0, "neighbours_there_Å": "O 2.03, O 2.03, O 2.09, O 2.15, Nb 2.46, O 2.52, Nb 2.59", "guest_moves_Å": 1.4, "film's_largest_move_Å": 0.9}], "film's_bonds_changed_at_the_end": {"broken": {"Nb–O": 1}, "made": {"Nb–O": 3}}, "lasting_change_in_the_film_eV": 0.0}}}, "run_times": ["further relaxations at one charge, in r²SCAN at the searches' cutoff, in our DFT code, 2 runs (106 atoms): 115 to 118 s each on one H200.", "a stretch of the search for hops, in r²SCAN at the searches' cutoff, in our DFT code, 2 runs (106 atoms): 439 to 806 s each on one H200.", "single points in r²SCAN, with the search for lower states, in our DFT code, 8 runs (105 to 106 atoms): 101 to 1,706 s each on 8 vCPUs (AMD EPYC, Intel Xeon).", "single points in r²SCAN, then r²SCAN+rVV10, then PBEsol, with the search for lower states, in our DFT code, 5 runs (106 atoms): 471 to 1,253 s each on 8 vCPUs (AMD EPYC, Intel Xeon).", "single points in HSE06, then DD-PBE0, with the search for lower states, in our DFT code, 5 runs (106 atoms): 702 to 6,388 s each on 16 vCPUs (AMD EPYC, Intel Xeon, Intel Xeon 6975P-C).", "relaxations of the film with the guest taken out, in r²SCAN at the searches' cutoff, in our DFT code, 2 runs (105 atoms): 161 to 253 s each on 4 vCPUs (AMD EPYC).", "searches for saddles and their ends with a learned potential, and not DFT, 2 runs (106 atoms): 327 to 335 s each on one shared H100.", "saddles from proposed paths, in r²SCAN at the searches' cutoff, in our DFT code (106 atoms): 3,917 s on 16 vCPUs (AMD EPYC).", "a stretch of the search for hops, in r²SCAN at the searches' cutoff, in our DFT code, 2 runs (106 atoms): 6,257 to 7,618 s each on 16 vCPUs (AMD EPYC, Intel Xeon 6975P-C).", "bands that could complete a lower chain, in r²SCAN at the searches' cutoff, in our DFT code (106 atoms): 98 s on one H100."]}